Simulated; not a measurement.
{"formula": "Ca3WO6", "space_group": "R-3", "property": "orbital make-up of the electronic states", "method": {"name": "r²SCAN, with Löwdin's projections of the states", "program": "our DFT code", "known_error": "In our tests on 61 crystals, our DFT code and VASP agreed within 0.05 eV on a centre and 1 point on a share nine times in ten, but another choice of orbitals often changes a share by 10 to 60% of itself, and typically moves a centre by 0.1 eV, or by 0.3 for an early metal's d and 0.7 for a metal's p."}, "notes": ["Our DFT code projects the states on free atoms' orbitals, made orthogonal by Löwdin's method, and our own script averages over energy, so counts and shares are approximate.", "A shell's centre is the mean energy of the middle 80% of its filled states, over all its element's atoms, and its marks are the means around their 10% and 90% points. Its count includes its share of the bonds, so a formally empty shell has one too.", "What a shell has below the lowest energy that is counted, as in the 2s bands of N, O and F, is left out, so its count can be short.", "Energies are from the valence-band top, and states are counted down to −12 eV. A shell may have gaps between its marks, so its centre is a mean and needn't be a level. Weight in a distant band can pull a mark far out, and the centre too.", "The shares of the highest filled and the lowest empty state are means over any states that are degenerate with them. Those within 0.3 eV can differ, since a flatter band nearby can outweigh that state.", "The rest of the states lies in shells that aren't named, such as most elements' outer s, or in no orbital, as between the atoms. Most metals' empty p shells aren't projected on, so their neighbours' counts and shares take in part of that weight.", "The empty d shell of Ca is projected on for the shares, and not for the counts.", "The d shell of Ca is wide enough to take in part of the neighbours' states, so its weight in the filled states can be too high.", "These states are calculated without spin–orbit coupling, which would split W 5d.", "The remaining notes are on the crystal's structure and ground state.", "In a wide-gap oxide of Ti, V, Nb, Ta, Mo or W, the gap in r²SCAN is typically 0 to 15% below the measured edge of absorption, by our tests."], "structure": {"cell": {"a": 9.358, "c": 10.968}, "sites": [["Ca", "18f", 0.0415, 0.2697, 0.2057], ["W", "3a", 0, 0, 0], ["W", "3b", 0, 0, 0.5], ["O", "18f", 0.0261, 0.1773, 0.896], ["O", "18f", 0.0275, 0.1852, 0.4039]], "relaxed_in": "r²SCAN", "starting_structure": "a calculated one from the Alexandria database"}, "values": {"filled_shells": {"W 5d": {"electrons_per_atom": 3.0, "centre_eV": -3.78, "lower_mark_eV": -4.2, "upper_mark_eV": -3.4}, "O 2p": {"electrons_per_atom": 5.1, "centre_eV": -1.69, "lower_mark_eV": -3.9, "upper_mark_eV": -0.3}}, "shares_within_0.3_eV_of_the_valence_band_top_percent": {"O 2p": 95, "Ca 3d": 3, "the rest": 2}, "shares_within_0.3_eV_of_the_conduction_band_bottom_percent": {"W 5d": 60, "O 2p": 24, "Ca 3d": 10, "the rest": 6}, "shares_of_the_highest_filled_state_percent": {"O 2p": 97, "Ca 3d": 2, "the rest": 1}, "shares_of_the_lowest_empty_state_percent": {"W 5d": 59, "O 2p": 18, "Ca 3d": 17, "the rest": 6}}, "ground_state": {"method": "r²SCAN", "program": "our DFT code", "energy_above_hull_meV_per_atom": 0, "magnetic_order": "none"}, "run_times": {"this_property": ["Our DFT code, r²SCAN single point with density of states, 2 runs (20 atoms, 4×4×4 k-mesh, 9×9×9 k-mesh for the density of states): 20 to 26 s each on 16 vCPUs (AMD EPYC).", "Of these, the runs added for the analysis of the shells (methods run: r²SCAN) used 5.3 vCPU-minutes.", "Of these, the runs added for the analysis of the band edges (methods run: r²SCAN) used 6.9 vCPU-minutes.", "A calculation may also rest on runs that weren't added for it."]}}